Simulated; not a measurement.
{"formula": "Al2TiO5", "space_group": "Cmcm", "property": "lattice thermal conductivity", "of": {"temperature_K": 300}, "method": {"name": "the phonons' Boltzmann equation with three-phonon, four-phonon and isotope scattering, and wave-like tunnelling between branches, on forces from r²SCAN", "program": "The DFT code, phono3py 4.13 and FourPhonon 1.3, with our own scripts for the force constants", "known_error": "In our test of r²SCAN near 300 K on 44 crystals that are bonded in three dimensions, it lay typically 13% above single crystals' measured values and 50% above polycrystals', and one in ten was off by a factor of 2."}, "notes": ["The crystal is taken as perfectly ordered, and any mixing of its elements on one kind of site, as in a solid solution, would usually lower the conductivity, and greatly if their masses differ widely.", "The conductivity is a mean over directions, for the perfect lattice as it is at 0 K, whether or not that survives to this temperature.", "The force constants were fitted to the forces in 86 randomly displaced supercells, with Born charges found by perturbation theory with r²SCAN.", "The strongest bonds set the cubic forces' share, which says little of a loosely held atom.", "The carriers' medians are weighted by the heat that each mode carries, and that of the free path needn't be the product of the other two. These medians follow whichever modes still carry the heat, so more scattering can raise them.", "Branches are counted from the lowest at each wavevector.", "The phonons' mesh has 550 wavevectors, and a listed mode's share of the heat is that of all its equivalent wavevectors together. The modes nearest Γ also stand for the longer waves that the mesh misses, so their shares, and those of the lowest frequencies, depend on the mesh.", "Tunnelling between branches is in the conductivity, and is left out of the shares of the heat and of the medians. Tunnelling isn't calculated again for any figure in grains, with one isotope or without four-phonon scattering.", "The grains' walls are taken to scatter every phonon.", "Wavevectors q are in the reciprocal axes of the conventional cell.", "The remaining notes are on the crystal's structure and ground state.", "In a wide-gap oxide of Ti, V, Nb, Ta, Mo or W, the gap in r²SCAN is typically 0 to 15% below the measured edge of absorption, by our tests."], "structure": {"cell": {"a": 3.592, "b": 9.346, "c": 9.67}, "sites": [["Al", "8f", 0, 0.1405, 0.0557], ["Ti", "4c", 0, 0.8159, 0.25], ["O", "4c", 0, 0.2359, 0.25], ["O", "8f", 0, 0.0445, 0.617], ["O", "8f", 0, 0.3125, 0.5665]], "relaxed_in": "r²SCAN", "starting_structure": "a calculated one from the Materials Project"}, "values": {"conductivity_W_per_m_K": 13, "conductivity_by_axis_W_per_m_K": {"a": 12, "b": 13, "c": 12}, "isotopically_pure_conductivity_W_per_m_K": 13, "conductivity_in_100_nm_grains_W_per_m_K": 6.7, "lattice_thermal_diffusivity_mm2_per_s": 4.5, "isochoric_heat_capacity_MJ_per_m3_K": 2.76, "heat_carriers": {"median_free_path_nm": 95, "median_speed_km_per_s": 4.6, "median_lifetime_ps": 19, "percent_of_heat_capacity_that_carries_half_the_heat": 0.27}, "frequency_below_which_heat_is_carried_cm-1": {"50%": 87, "90%": 331}, "percent_of_heat_by_frequency_cm-1": {"0 to 50": 24, "50 to 100": 31, "100 to 150": 18, "150 to 200": 9, "200 to 250": 4, "250 to 300": 3, "300 to 350": 3, "350 to 400": 2, "400 to 450": 2, "over 450": 5}, "percent_of_heat_by_branch": {"1": 37, "2": 20, "3": 16, "4": 5, "5": 4, "6": 1, "7 to 48": 16}, "modes_that_carry_the_most_heat": [{"branch": 1, "at": "q = (0, 1/5, 0)", "equivalent_wavevectors": 2, "frequency_cm-1": 32, "speed_km_per_s": 4.5, "lifetime_ps": 330, "percent_of_heat": 8.8}, {"branch": 1, "at": "q = (0, 1/5, 1/5)", "equivalent_wavevectors": 4, "frequency_cm-1": 53, "speed_km_per_s": 5.5, "lifetime_ps": 89, "percent_of_heat": 6.3}, {"branch": 2, "at": "q = (0, 0, 1/5)", "equivalent_wavevectors": 2, "frequency_cm-1": 42, "speed_km_per_s": 6.0, "lifetime_ps": 130, "percent_of_heat": 6.2}, {"branch": 1, "at": "q = (1/11, 0, 0)", "equivalent_wavevectors": 2, "frequency_cm-1": 37, "speed_km_per_s": 4.5, "lifetime_ps": 180, "percent_of_heat": 6.1}, {"branch": 3, "at": "q = (1/11, 1/5, 0)", "equivalent_wavevectors": 4, "frequency_cm-1": 104, "speed_km_per_s": 9.1, "lifetime_ps": 20, "percent_of_heat": 4.4}, {"branch": 3, "at": "q = (1/11, 0, 0)", "equivalent_wavevectors": 2, "frequency_cm-1": 83, "speed_km_per_s": 9.5, "lifetime_ps": 19, "percent_of_heat": 2.9}, {"branch": 3, "at": "q = (0, 1/5, 0)", "equivalent_wavevectors": 2, "frequency_cm-1": 70, "speed_km_per_s": 9.7, "lifetime_ps": 23, "percent_of_heat": 2.9}, {"branch": 1, "at": "q = (0, 2/5, 1/5)", "equivalent_wavevectors": 4, "frequency_cm-1": 76, "speed_km_per_s": 4.8, "lifetime_ps": 51, "percent_of_heat": 2.2}], "heat_capacity_weighted_anharmonic_linewidth_percent_of_frequency": 2.4, "cubic_forces_at_classical_thermal_displacements_percent_of_harmonic": 12, "four_phonon_percent_of_heat_carrying_phonons_scattering": 8, "tunnelling_percent_of_conductivity": 7}, "measured": ["Measured: thermal conductivity 2 W/(m K) (tialite, ceramic, sintered at 1500 C, density only 2.9-3.0 g/cm3).", "Measured: thermal conductivity 2 W/(m K) (orthorhombic, ceramic, 293 K).", "Measured: thermal conductivity 2 W/(m K)."], "ground_state": {"method": "r²SCAN", "program": "dft", "energy_above_hull_meV_per_atom": 22, "magnetic_order": "none"}, "notes_on_the_results": {"notes": ["The conductivity would be 8% higher without four-phonon scattering, and unchanged in the relaxation-time approximation.", "Our own correction for the longest sound waves, which phono3py's mesh samples poorly, gives 18% of the conductivity.", "A separate calculation of its harmonic spectrum, by frozen waves, found no imaginary mode at its own wavevectors."]}, "run_times": {"this_property": ["Drawing of randomly displaced supercells: 3 s on 4 vCPUs (AMD EPYC).", "r²SCAN single point, 80 runs: from 6 s (48 atoms, 12 k-points) to 26 s (80 atoms, 2×2×2 k-mesh) on 16 vCPUs, summing to 18 min.", "r²SCAN single point, 10 runs: from 20 s (48 atoms, 2×2×2 k-mesh) to 30 s (64 atoms, 6 k-points) on 4 vCPUs (AMD EPYC), summing to 4.1 min.", "r²SCAN DFPT permittivity and Born charges with their ground state (16 atoms, 80 k-points): 36 s on 16 vCPUs (AMD EPYC).", "phono3py and FourPhonon, phonon Boltzmann transport with three-phonon scattering and randomly sampled four-phonon processes, after a fit of force constants to given forces (16 atoms, 550 three-phonon q-points): 4.7 min on 16 vCPUs (AMD EPYC).", "Together these used 6.5 vCPU-hours."]}}